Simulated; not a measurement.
{"material": "amorphous SiO₂/largely crystalline HfO₂ with an oxide layer of 50% C and 50% Y", "family": "dipole layers between amorphous silica and largely crystalline hafnia", "design": {"dopant": "Y", "codopant": "C", "share": 50}, "added_cations_1e14_per_cm2": {"C": 3.63, "Y": 3.63}, "method": "Learned potentials made this structure. NEP89 quenched the two films, and PET-MAD relaxed them, and then, with every mass set to 25 u, melted the middle of the stack at 5000 K, held it at 3200 K for 4.5 ps, cooled it to 1400 K in 9 ps and then to 100 K, and relaxed it. r²SCAN at 500 eV (PAW, Γ point, dipole correction) then relaxed it for up to 12 steps, towards 0.12 eV/Å. Atoms tagged 0 stayed where the potentials put them, and those tagged 2 moved as one body. The undoped stacks' and crystalline oxides' values were calculated beforehand in the DFT code, with the same PAW files. A threshold shift is the vacuum step of a blank, which is the same stack with a layer of HfO₂, less this stack's. In trials with C alone, no chain of bonds joined the silica to the hafnia in 12 of 16 cells. The shift of such a cell is that of two separate faces with the oxide between them, and not of a bonded gate stack. About half of the carbon was free CO₂.", "check_against_measurements": "This method missed its check: for six elements, differences between mean shifts were 0.32 V off, where 0.25 was allowed and predicting no change gives 0.44. That supports a large change's direction, and not its size. The other quantities are unchecked. No measured shift was compared for C. Measured with Y alone, in other stacks: −0.14 V for 0.1 nm of its oxide, and −0.22 V for 0.7 nm (Zheng et al., IEEE Transactions on Electron Devices, 2022).", "limits": "There is no silicon channel, gate metal or fixed charge, and the layer was put at the interface by hand. The potentials have no explicit long-range electrostatics. PET-MAD's energies favour large dipoles more than r²SCAN's do, so it probably exaggerates differences between layers. The slab's free faces can set its gap. The melt's height is fixed by an assumed volume for each oxide, which the added thickness mostly repeats.", "note": "This is one small glass. Its step scatters from glass to glass by 0.6 to 1.2 V, depending on the layer, so only the mean of many is a prediction. A state's shares are as the DFT code divides it among the atoms, and another division would give other shares.", "zero_of_the_shifts": "The blank only adds HfO₂ to HfO₂, which should shift nothing, yet its vacuum step lies 0.26 ± 0.05 V from that of the stack with no layer, for an unknown cause. So the zero of these shifts is unsure by about that much, and those from the blank were mostly more negative than the measured ones.", "threshold_shift_of_all_cells_V": {"mean": -0.481, "standard_error": 0.088, "cells": 124, "mean_from_the_stack_with_no_layer": -0.215}, "r2SCAN": {"vacuum_step_hafnia_less_silica_eV": -1.736, "slab_gap_eV": 4.03, "highest_filled_state_shares": {"O": 0.95, "Si": 0.0, "Hf": 0.0, "C": 0.02, "Y": 0.03}, "lowest_empty_state_shares": {"O": 0.39, "Si": 0.0, "Hf": 0.6, "C": 0.0, "Y": 0.0}, "threshold_shift_V": 0.046, "largest_force_left_eV_per_angstrom": 0.078, "dopants": {"C": {"effective_coordination_number": 2.7, "oxygen_bond_angstrom": 1.251, "share_of_its_oxygens_on_Si": 0.0, "share_of_its_oxygens_on_Hf": 0.36}, "Y": {"effective_coordination_number": 5.49, "oxygen_bond_angstrom": 2.263, "share_of_its_oxygens_on_Si": 0.21, "share_of_its_oxygens_on_Hf": 0.53}}, "Si_O_Si_bridges": 46, "oxygens_on_one_Si": 4, "O_O_bonds": 0}, "structure_from_the_learned_potentials": {"cell_angstrom": [10.5, 10.5, 30.0], "elements": "O O O O O O O O O Si O O Si Si O Si Si Si O O O O O O O Si O O O O O Si O O O O O O O O O O Si Si Si O Si O O O Si O O O Si Si O O Si Si Si O Si O Si Si O O Si O Si Si O Hf O O O O O O O Hf Hf O O O Hf Hf O Hf O O O Hf Hf O Hf O O O Hf O O O O O O Hf O O O O Hf O O Hf O Hf Hf O O O O Hf O Hf O O O O O Hf O Hf Hf O Hf Hf O Hf O Hf O O C O O O O O O C O O O C O Y C Y O O O Y Y O", "tags": "1001000100101011101011011101100011011110001100100000001011101111101100002221211212211121211222111111121212112122211111221221121112222212212221221111111111111111111111", "positions_angstrom": [[1.72, 1.39, 10.771], [7.977, 2.748, 7.026], [0.426, 9.484, 7.608], [2.817, 10.019, 12.318], [2.584, 2.646, 5.898], [4.185, 0.449, 6.359], [9.515, 9.741, 5.421], [1.559, 5.658, 10.007], [2.039, 4.202, 7.925], [7.746, 1.691, 8.221], [0.303, 10.066, 12.198], [6.371, 1.012, 7.764], [2.496, 0.617, 9.552], [0.568, 9.525, 5.982], [5.048, 5.305, 13.204], [5.318, 5.186, 9.894], [1.498, 6.023, 11.58], [9.56, 9.828, 8.396], [6.457, 10.181, 10.412], [1.297, 8.131, 5.484], [8.588, 6.174, 10.26], [4.11, 0.653, 9.796], [8.597, 4.931, 5.784], [8.95, 8.202, 12.033], [7.503, 2.037, 9.816], [5.416, 2.038, 13.504], [0.085, 3.268, 6.396], [7.671, 6.083, 12.704], [5.767, 6.374, 10.951], [8.351, 9.051, 7.64], [9.152, 0.88, 8.226], [5.559, 10.349, 7.017], [4.017, 2.885, 13.125], [10.447, 6.008, 12.096], [2.138, 6.81, 7.66], [2.095, 9.536, 9.833], [9.675, 9.397, 9.912], [6.23, 1.685, 12.163], [2.506, 4.976, 12.346], [9.245, 4.48, 8.368], [2.243, 1.184, 8.051], [7.773, 6.522, 7.735], [8.934, 6.593, 11.792], [2.807, 8.86, 11.16], [9.147, 3.828, 6.86], [1.614, 5.299, 5.602], [4.009, 4.338, 12.367], [8.038, 7.598, 5.399], [1.598, 0.23, 5.649], [6.657, 4.666, 8.995], [1.607, 3.85, 6.406], [4.051, 5.562, 8.918], [10.165, 6.702, 6.764], [6.602, 9.758, 5.878], [7.15, 1.005, 11.034], [1.216, 6.734, 6.325], [1.483, 1.523, 13.501], [5.745, 7.788, 13.516], [5.035, 9.801, 9.782], [2.69, 1.112, 6.481], [6.062, 6.493, 12.602], [2.119, 7.521, 11.706], [9.444, 9.635, 11.489], [4.343, 8.645, 10.684], [1.554, 0.594, 12.226], [8.066, 5.465, 8.916], [4.654, 4.063, 10.892], [8.461, 0.396, 11.751], [8.619, 6.443, 6.363], [5.19, 9.317, 8.249], [2.451, 5.576, 8.673], [8.099, 9.102, 6.028], [5.661, 3.942, 22.784], [4.192, 7.442, 24.171], [2.896, 2.195, 24.546], [9.032, 7.897, 18.408], [5.338, 9.192, 24.597], [4.272, 8.917, 20.306], [6.927, 5.622, 20.963], [8.191, 3.943, 22.594], [2.756, 8.264, 15.16], [6.778, 5.692, 23.075], [1.527, 2.195, 23.071], [1.95, 0.343, 18.874], [1.2, 2.453, 16.875], [4.042, 7.962, 17.686], [1.528, 9.194, 23.069], [5.421, 3.968, 15.983], [0.089, 2.192, 24.598], [6.111, 2.154, 19.08], [9.443, 5.811, 20.392], [2.897, 9.196, 24.544], [2.895, 5.698, 24.545], [4.191, 0.442, 24.174], [2.946, 4.129, 20.453], [7.151, 2.12, 20.932], [8.588, 4.074, 20.563], [8.388, 0.982, 15.352], [6.105, 5.512, 17.102], [4.115, 5.931, 19.988], [5.899, 5.393, 19.23], [2.941, 7.444, 22.587], [9.556, 9.173, 20.606], [5.336, 5.691, 24.597], [2.124, 2.158, 20.778], [8.146, 5.695, 24.55], [9.799, 2.492, 20.277], [8.554, 0.44, 20.376], [0.411, 3.944, 22.785], [9.862, 0.557, 18.734], [0.412, 7.444, 22.784], [0.09, 9.194, 24.597], [9.442, 7.443, 24.177], [6.611, 7.344, 19.046], [5.694, 2.521, 17.171], [1.713, 4.428, 16.88], [1.12, 9.039, 16.498], [5.836, 9.342, 18.977], [4.19, 3.941, 24.175], [8.192, 0.443, 22.592], [7.209, 0.41, 18.842], [8.148, 2.195, 24.552], [8.193, 7.442, 22.592], [3.105, 0.207, 20.459], [0.593, 5.202, 15.273], [6.779, 2.194, 23.077], [1.766, 9.15, 20.922], [2.984, 6.09, 17.165], [1.808, 5.724, 21.029], [2.941, 0.444, 22.588], [5.663, 0.444, 22.785], [9.444, 0.442, 24.175], [0.413, 0.443, 22.781], [1.527, 5.695, 23.071], [8.374, 7.524, 20.342], [5.338, 2.192, 24.601], [6.779, 9.193, 23.074], [0.807, 1.974, 18.889], [5.665, 7.442, 22.784], [9.441, 3.943, 24.178], [8.147, 9.196, 24.55], [2.906, 7.432, 20.562], [2.939, 3.944, 22.59], [0.089, 5.694, 24.599], [2.226, 9.146, 15.905], [4.752, 3.571, 19.702], [7.342, 3.913, 18.988], [4.815, 0.799, 14.359], [6.235, 9.026, 16.872], [9.18, 6.343, 15.666], [4.722, 0.677, 19.356], [10.167, 5.673, 16.06], [2.075, 7.482, 18.644], [3.432, 3.77, 15.862], [2.97, 10.244, 16.066], [3.069, 7.19, 17.791], [6.251, 3.058, 14.438], [0.357, 9.116, 18.678], [8.495, 2.066, 15.743], [2.698, 1.729, 15.165], [7.005, 9.273, 20.794], [10.37, 5.392, 17.319], [1.761, 3.946, 18.873], [7.589, 7.296, 16.948], [4.866, 9.146, 15.059], [8.609, 3.145, 16.156]]}, "structure_after_r2SCAN": {"cell_angstrom": [10.5, 10.5, 30.0], "elements": "O O O O O O O O O Si O O Si Si O Si Si Si O O O O O O O Si O O O O O Si O O O O O O O O O O Si Si Si O Si O O O Si O O O Si Si O O Si Si Si O Si O Si Si O O Si O Si Si O Hf O O O O O O O Hf Hf O O O Hf Hf O Hf O O O Hf Hf O Hf O O O Hf O O O O O O Hf O O O O Hf O O Hf O Hf Hf O O O O Hf O Hf O O O O O Hf O Hf Hf O Hf Hf O Hf O Hf O O C O O O O O O C O O O C O Y C Y O O O Y Y O", "tags": "1001000100101011101011011101100011011110001100100000001011101111101100002221211212211121211222111111121212112122211111221221121112222212212221221111111111111111111111", "positions_angstrom": [[1.691, 1.364, 10.697], [7.977, 2.748, 7.026], [0.426, 9.484, 7.608], [2.833, 10.068, 12.276], [2.584, 2.646, 5.898], [4.185, 0.449, 6.359], [9.515, 9.741, 5.421], [1.587, 5.654, 10.016], [2.039, 4.202, 7.925], [7.746, 1.691, 8.221], [0.334, 10.028, 12.189], [6.371, 1.012, 7.764], [2.522, 0.591, 9.528], [0.568, 9.525, 5.982], [5.136, 5.258, 13.206], [5.324, 5.177, 9.863], [1.555, 6.025, 11.585], [9.56, 9.828, 8.396], [6.538, 10.144, 10.318], [1.297, 8.131, 5.484], [8.613, 6.184, 10.242], [4.136, 0.651, 9.793], [8.597, 4.931, 5.784], [8.966, 8.171, 12.044], [7.547, 2.055, 9.802], [5.58, 2.027, 13.393], [0.085, 3.268, 6.396], [7.726, 5.994, 12.656], [5.775, 6.355, 10.927], [8.351, 9.051, 7.64], [9.152, 0.88, 8.226], [5.559, 10.349, 7.017], [4.132, 2.834, 13.042], [10.5, 5.998, 12.068], [2.138, 6.81, 7.66], [2.153, 9.503, 9.807], [9.691, 9.366, 9.905], [6.233, 1.622, 12.01], [2.59, 4.976, 12.327], [9.245, 4.48, 8.368], [2.243, 1.184, 8.051], [7.773, 6.522, 7.735], [8.99, 6.563, 11.776], [2.85, 8.868, 11.158], [9.147, 3.828, 6.86], [1.614, 5.299, 5.602], [4.067, 4.309, 12.332], [8.038, 7.598, 5.399], [1.598, 0.23, 5.649], [6.657, 4.666, 8.995], [1.607, 3.85, 6.406], [4.051, 5.562, 8.918], [10.165, 6.702, 6.764], [6.602, 9.758, 5.878], [7.221, 0.96, 10.958], [1.216, 6.734, 6.325], [1.475, 1.616, 13.372], [5.88, 7.75, 13.433], [5.069, 9.805, 9.778], [2.69, 1.112, 6.481], [6.143, 6.449, 12.538], [2.178, 7.52, 11.699], [9.474, 9.597, 11.483], [4.402, 8.668, 10.724], [1.541, 0.609, 12.163], [8.066, 5.465, 8.916], [4.702, 4.046, 10.864], [8.498, 0.364, 11.732], [8.619, 6.443, 6.363], [5.19, 9.317, 8.249], [2.451, 5.576, 8.673], [8.099, 9.102, 6.028], [6.274, 4.104, 22.246], [4.805, 7.605, 23.633], [3.509, 2.358, 24.008], [9.483, 8.075, 17.857], [5.951, 9.354, 24.058], [4.789, 9.051, 19.663], [7.497, 5.786, 20.427], [8.804, 4.106, 22.056], [2.836, 8.2, 14.571], [7.391, 5.854, 22.536], [2.14, 2.358, 22.533], [2.495, 0.509, 18.324], [1.486, 2.595, 16.463], [4.312, 8.136, 16.887], [2.142, 9.356, 22.531], [5.625, 4.261, 15.494], [0.703, 2.354, 24.06], [6.643, 2.367, 18.563], [10.005, 5.973, 19.83], [3.51, 9.359, 24.006], [3.508, 5.86, 24.007], [4.805, 0.604, 23.636], [3.498, 4.284, 19.918], [7.72, 2.304, 20.41], [9.122, 4.252, 20.013], [8.792, 0.63, 14.956], [6.479, 5.748, 16.588], [4.57, 6.092, 19.263], [6.42, 5.557, 18.694], [3.555, 7.606, 22.048], [10.101, 9.317, 20.049], [5.95, 5.854, 24.058], [2.676, 2.303, 20.264], [8.759, 5.857, 24.012], [10.322, 2.633, 19.816], [9.108, 0.622, 19.86], [1.024, 4.107, 22.246], [10.392, 0.712, 18.232], [1.026, 7.607, 22.245], [0.703, 9.356, 24.058], [10.056, 7.606, 23.638], [7.117, 7.502, 18.555], [5.913, 2.919, 16.816], [1.99, 4.564, 16.404], [1.121, 8.878, 15.868], [6.428, 9.563, 18.513], [4.804, 4.104, 23.636], [8.805, 0.606, 22.054], [7.769, 0.644, 18.315], [8.761, 2.358, 24.013], [8.806, 7.605, 22.054], [3.644, 0.358, 19.906], [0.86, 5.241, 14.765], [7.392, 2.356, 22.538], [2.33, 9.304, 20.389], [3.305, 6.197, 16.584], [2.384, 5.884, 20.503], [3.554, 0.606, 22.05], [6.277, 0.606, 22.246], [10.057, 0.605, 23.637], [1.026, 0.606, 22.242], [2.14, 5.858, 22.532], [8.917, 7.663, 19.796], [5.951, 2.355, 24.063], [7.393, 9.356, 22.536], [1.314, 2.126, 18.452], [6.279, 7.605, 22.245], [10.055, 4.105, 23.64], [8.76, 9.358, 24.011], [3.426, 7.587, 19.996], [3.552, 4.106, 22.052], [0.702, 5.856, 24.061], [2.234, 9.046, 15.287], [5.36, 3.75, 19.399], [7.881, 4.097, 18.432], [5.026, 0.826, 14.308], [6.616, 9.203, 16.488], [9.426, 6.35, 15.082], [5.286, 0.859, 18.88], [10.411, 5.705, 15.524], [2.522, 7.632, 18.101], [3.664, 3.868, 15.463], [2.91, 10.173, 15.521], [3.404, 7.322, 17.148], [6.503, 3.088, 14.164], [0.821, 9.265, 18.106], [8.905, 1.682, 15.43], [2.888, 1.759, 14.88], [7.575, 9.455, 20.291], [10.578, 5.461, 16.798], [2.249, 4.09, 18.382], [8.012, 7.495, 16.408], [4.975, 9.141, 14.871], [9.017, 2.734, 15.912]]}, "run_times": ["melt and quench of 2 cells with the learned potential PET-MAD, 64 runs (166 atoms): 2,106 to 6,745 s each on 4 vCPUs (AMD EPYC, Intel Xeon).", "r²SCAN relaxation, 125 runs (166 atoms): 161 to 999 s each on 16 vCPUs (AMD EPYC, Intel Xeon).", "HSE06 single point, 4 runs (166 atoms): 435 to 1,223 s each on 16 vCPUs (AMD EPYC, Intel Xeon)."]}